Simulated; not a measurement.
{"formula": "SrAuBi3", "space_group": "Pmn2_1", "property": "Mössbauer parameters", "of": {"nucleus": "197Au"}, "method": {"name": "r²SCAN+rVV10", "program": "dft", "known_error": "Those of linear gold(I) were 11 to 38% too small, and those of square-planar gold(III) up to 1.9 mm/s off, most of all where the measured one is near zero."}, "notes": ["Spin–orbit coupling is left out, which can move the gradients at and beside Au and Bi. In our tests it moved some heavy elements' by next to nothing, and Bi's in Bi₂Se₃ by over half.", "Where the asymmetry is near 1, the signs and Vzz's axis say little."], "values": {"sites": {"Au": {"isomer_shift_mm_per_s": null, "quadrupole_splitting_mm_per_s": 0.75, "Vzz_1e21_V_per_m2": 6.23, "asymmetry": 0.92, "Vzz_axis": "along a"}}}, "structure": {"cell": {"a": 6.69, "b": 7.032, "c": 6.657}, "sites": [["Sr", "2a", 0, 0.2485, 0], ["Au", "2a", 0, 0.889, 0.3442], ["Bi", "2a", 0, 0.5929, 0.6334], ["Bi", "4b", 0.2475, 0.2062, 0.495]], "relaxed_in": "r²SCAN+rVV10", "starting_structure": "a calculated one from the Alexandria database"}, "ground_state": {"method": "r²SCAN+rVV10", "program": "dft", "energy_above_hull_meV_per_atom": 120, "magnetic_order": "none"}, "notes_on_the_results": {"notes": ["The parameters are for atoms at rest. Velocities are for the γ ray of 77.3 keV. The splitting has the sign of eQVzz, for the ground level's tabulated quadrupole moment Q of +547 mb (Stone, IAEA, INDC(NDS)-0833, 2021).", "At Au the isomer shift comes out as +2.37 mm/s.", "By Löwdin's projections in the DFT code, Au's d orbitals hold 9.68 electrons, and dxy + dx²−y² − (dxz + dyz)/2 − dz² is +0.03, with z along the axis of Vzz. These counts move charge from anions to cations, so they compare only between sites with like neighbours, and to about 0.03 electron. A positive imbalance makes Vzz more positive, but uneven p orbitals, which aren't counted, often outweigh it.", "The isomer shift is against a source in Pt, from the density at the nucleus by a straight line that is fitted to the measured shifts of 12 sites. It misses those by nearly a fifth of their range, so the shift isn't given as a value."]}, "run_times": {"this_property": ["r²SCAN+rVV10 single point with electric field gradients (10 atoms, 1,296 k-points): 3.1 min on 4 vCPUs (Intel Xeon).", "r²SCAN+rVV10 single point with electric field gradients on a coarser k-mesh as a check (10 atoms, 588 k-points): 74 s on 4 vCPUs (Intel Xeon).", "r²SCAN+rVV10 single point (10 atoms, 300 k-points): 23 s on 16 vCPUs (AMD EPYC).", "Together these used 24 vCPU-minutes."]}}